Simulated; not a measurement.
{"formula": "NaCd4As3", "space_group": "R-3m", "property": "quasiparticle band gap", "method": {"name": "G₀W₀ from HSE06, without phonons or spin–orbit coupling", "program": "dft", "known_error": "In our tests on six crystals whose gaps in r²SCAN are too narrow to start from, G₀W₀ from HSE06 without spin–orbit coupling was 0.1 to 0.5 eV wider than the measured gap."}, "caution": "The crystal's structure or ground state is in some doubt; see the notes after the results.", "values": {"band_gap_eV": null}, "structure": {"cell": {"a": 4.474, "c": 34.004}, "sites": [["Na", "3a", 0, 0, 0], ["Cd", "6c", 0, 0, 0.2009], ["Cd", "6c", 0, 0, 0.4043], ["As", "3b", 0, 0, 0.5], ["As", "6c", 0, 0, 0.2795]], "relaxed_in": "r²SCAN", "starting_structure": "a measured one from the Crystallography Open Database"}, "ground_state": {"method": "r²SCAN", "program": "dft", "energy_above_hull_meV_per_atom": 0, "band_gap_eV": 0.0, "magnetic_order": "none"}, "notes_on_the_results": {"notes": ["G₀W₀ gives no result, since HSE06 leaves this crystal with no gap, or one under 0.1 eV, and so would screen it as a metal. It counts as no value, but on 64 k-points and with nothing extrapolated, the gap was 0.08 eV at the start and 0.04 in G₀W₀.", "The remaining notes are on the crystal's structure and ground state.", "The ground state's bands, in r²SCAN, touch or overlap only slightly, and that functional can close a real gap."]}, "run_times": {"this_property": ["G₀W₀@HSE06 quasiparticle energies with their ground state, 2 runs (8 atoms, 513 bands, 100 eV screening cutoff): 24 s (64 k-points) and 30 s (32 k-points) on 16 vCPUs."]}}